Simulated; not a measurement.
{"property": "capture of carriers at a defect's level", "host": "cubic BN", "formula": "BN", "space_group": "F-43m", "defect": "a vacancy of N", "symbol": "v_N", "level": "(+3/+2)", "series": ["Capture at the levels of v_N in cubic BN", "Capture at the (+3/+2) level of v_N in cubic BN, alone and with a neighbouring defect", "Capture at the (+3/+2) level of defects on a site of N in cubic BN", "Capture at the (+3/+2) level of a vacancy on an anion's site, in several hosts"], "method": "Every value is calculated by DFT, and not measured, in our plane-wave PAW DFT code. Each is under its method's name: the screened hybrid HSE06; DD-r²SCAN, which is r²SCAN with a share of 1/ε∞ = 0.224 of unscreened exact exchange; the middle-range hybrid HISS; or plain r²SCAN, whose gap is too narrow. The cell has 216 sites, on r²SCAN's lattice, with one mean-value k-point and smooth cutoffs centred on 480 eV (HSE06 and HISS) and 510 eV (DD-r²SCAN and r²SCAN). Each charge's start came from a search of many sites, shapes and spins in r²SCAN and HSE06, on an earlier build. HSE06 relaxed those starts. To find two states that a downhill path joins, one charge's structure is then given the other charge and relaxed. Each method relaxed both states at those spins, and followed each along the line through the minima, with closed shells kept unpolarised. Lower electronic states were searched for at both minima's structures, and not at the other points. The points take a looser SCF tolerance than the default, which moved a test's energy by under 0.2 meV. Where the carrier leaves its orbital on the defect, the difference of the two curves is extended as a straight line. Levels have Kumagai and Oba's correction (Phys. Rev. B 89, 195205), and count from that method's own band edges. The ions beyond the cell are added, as a second vibration that a point charge displaces, to the relaxation energies, Huang–Rhys factors, light, barriers and cross-sections. Cross-sections follow Alkauskas, Yan and Van de Walle (Phys. Rev. B 90, 075202), on each method's anharmonic curves. All take HSE06's electron–phonon coupling with the bands within 26 meV of the edge, uncorrected for the cell's charge, and a point charge's Sommerfeld factor at HSE06's harmonic mean mass. That analysis is by our own code. There is no spin–orbit coupling, dispersion term, vibrational entropy or narrowing of the gap by vibrations.", "lab_check": {"result": "This kind missed most of the marks that were set before it was compared with measurements. Only its levels passed. The figures are HSE06's, mostly for Si, Ge and GaN, and no gate oxide or silicon nitride was checked.", "levels": "Passed in HSE06 and DD-r²SCAN, and missed in the other two. 55 of 57 were found, and missed by 0.13 eV on average (10% of the gap), and by up to 0.67. DD-r²SCAN's missed by 0.13, HISS's by 0.18 and r²SCAN's by 0.28. Differences within a host missed by 0.14 eV, which is 90% of their mean size, though those over 0.2 eV had the right sign in 93% of pairs. The only three in oxides (Ga₂O₃ and ZnO) were all about 0.4 eV too shallow (34 to 71% of their depth). HSE06's gaps of GaN and AlN are 8% too narrow, and the other hybrids' 5 to 16% too wide. Oxides' gaps may be further off.", "relaxation_energies": "Missed. 20 were too large by 0.17 eV on average (53% of the measured mean), as an offset and not a factor, and the other hybrids' were larger still. In GaN about 0.07 eV of that comes from how the measured ones are defined. Changes within a host were good to 28%, and those over 0.1 eV had the right sign in 96% of pairs. Ten phonon energies were 37% too low, largely as they leave out the ions beyond the cell.", "light": "Missed. All 16 energies were too low, by 0.45 eV on average (17%; DD-r²SCAN's missed by 12% and HISS's by 11%) and by up to 1.3 in ZnO, though changes over 0.2 eV within a host all had the right sign. Ten widths in GaN were within 11% on average, but their order was unreliable.", "cross_sections": "Missed badly. 30 of 44 got a value. The 16 that release under three times their relaxation energy were off by a median factor of 10, and by up to 10⁵. The other 14 were off by a median factor of about 6,000, and by up to 10¹⁰ or more, nearly all too low, as were all 7 at attractive centres.", "barriers": "Missed. The cross-sections' own had a value for only 11, which missed by 0.02 eV on average, or as much as their size. Of the 16 classical barriers on the curves, 8 were under 0.1 eV, and the rest were 0.12 to 2.3 eV. So a high barrier or a small cross-section here doesn't show that the real capture is slow."}, "known_error": "A random sample, of 69 levels of 25 defects, was repeated in HSE06 in a cell about twice as large, at one k-point. In gaps over 2 eV the levels moved by 0.3% of the gap on average, the relaxation energies by 1.5% of their mean and the barriers by 5% of theirs. In narrower gaps those were 1.3%, 7% and 27%, the last mostly in a few cases. Cross-sections typically moved under twofold, but at worst by over 10⁵ (in Ge). By the later, fuller set of those repeats, about one in nine distances between the minima, and one in seven Huang–Rhys factors, moved by 10% or more. Searching 26 crossings in all coordinates changed their barriers by about 20% of their mean, and lowered 5 by over 0.1 eV. In a small cell, VASP's HSE06 repeated 172 sums of the two relaxation energies to 0.3% of their mean in the wider gaps, and to 0.5% in the narrower. In one more it ended in another electronic state, and was 55% higher. A barrier that rests on an extended curve is rough. Searching 61 defects again, with three times the random moves, found a lower state at 7 of their 183 stable charges (4%).", "definitions": "Q is the mass-weighted distance along the straight line from the higher charge's minimum (x = 0) to the lower's (x = 1). A charge's relaxation energy is its energy at the other's structure above its own minimum. Its phonon energy is from the cell's curvature along Q about that minimum, and its Huang–Rhys factor counts the phonons in its relaxation. A barrier on the curves is the least classical energy at which the two states meet, with the carrier at its band's edge. Tunnelling or a crossing off the line can make a real activation energy far lower, and a repulsive centre's field adds to it. Marcus's is (released − λ)²/4λ, for the mean relaxation energy λ, where the two are within twofold. A capture is inverted if it releases more than the final charge's relaxation energy. Light's energies are vertical ones, between the level and that band's edge. They're given where they lie in the gap and both charges keep the carrier on the defect, and don't show that it glows. A width is at half height, for a Gaussian. It takes one vibration along the line for all those in the cell, and so is narrower than they would give wherever soft and stiff ones both take part. A cross-section is for direct capture by many phonons alone, into one final structure, and is the coefficient over √(3kT/m), with the density-of-states mass. It leaves out capture through excited or hydrogen-like states, other vibrations, Auger capture and light, so a real one can be far larger. The carrier is taken to be in its band, though many oxides trap holes by themselves. A host's atom between the sites, with an empty site beside it, has sometimes just swung aside by about 1 Å, with its bonds whole. A small v is a vacancy.", "notes_with_values_in_HSE06_unless_they_name_another_method": ["Some of these results are doubtful; see the notes after them."], "band_gap_eV": {"HSE06": 5.79, "DD-r²SCAN": 6.68, "HISS": 6.65, "r²SCAN": 5.0}, "level_above_valence_band_eV": {"HSE06": 0.49, "DD-r²SCAN": 0.88, "HISS": 1.02, "r²SCAN": -0.16}, "distance_between_the_minima_u½Å": {"HSE06": 0.89, "DD-r²SCAN": 0.88, "HISS": 0.89, "r²SCAN": 0.86}, "longest_move_of_an_atom_Å": {"HSE06": 0.13, "DD-r²SCAN": 0.12, "HISS": 0.13, "r²SCAN": 0.12}, "part_of_each_relaxation_energy_from_ions_beyond_the_cell_eV": 0.15, "states": [{"charge": 3, "net_spin_μB": 0, "structure_in_HSE06": "A 4-fold site of N is empty.", "relaxation_energy_eV": {"HSE06": 0.93, "DD-r²SCAN": 0.98, "HISS": 1.02, "r²SCAN": 0.86}, "phonon_energy_meV": {"HSE06": 92, "DD-r²SCAN": 95, "HISS": 96, "r²SCAN": 91}, "Huang_Rhys_factor": {"HSE06": 9.4, "DD-r²SCAN": 9.7, "HISS": 10.0, "r²SCAN": 8.7}}, {"charge": 2, "net_spin_μB": 1, "structure_in_HSE06": "A 4-fold site of N is empty.", "relaxation_energy_eV": {"HSE06": 0.9, "DD-r²SCAN": 0.94, "HISS": 0.95, "r²SCAN": 0.87}, "phonon_energy_meV": {"HSE06": 91, "DD-r²SCAN": 94, "HISS": 95, "r²SCAN": 91}, "Huang_Rhys_factor": {"HSE06": 9.1, "DD-r²SCAN": 9.3, "HISS": 9.4, "r²SCAN": 8.8}}], "electron_capture": {"reaction": "v_N(+3) + e⁻ → v_N(+2)", "centre": "attractive", "energy_released_eV": {"HSE06": 5.3, "DD-r²SCAN": 5.8, "HISS": 5.63, "r²SCAN": 5.15}, "barrier_on_the_curves_eV": {"HSE06": "over 2.5", "DD-r²SCAN": "over 2.5", "HISS": "over 2.5", "r²SCAN": "over 2.5"}, "Marcus's_barrier_eV": {"HSE06": "over 2.5", "DD-r²SCAN": "over 2.5", "HISS": "over 2.5", "r²SCAN": "over 2.5"}, "emitted_light_eV": {"HSE06": 4.4, "DD-r²SCAN": 4.86, "HISS": 4.68, "r²SCAN": 4.29}, "its_width_at_0_K_eV": {"HSE06": 0.68, "DD-r²SCAN": 0.71, "HISS": 0.71, "r²SCAN": 0.68}, "absorbed_light_that_frees_the_carrier_eV": {"HISS": 6.65}, "doubts_on_the_cross_section": "In HSE06 the capture releases over three times its relaxation energy, where one vibration gives far too little, and other routes usually take over. An attractive centre often captures much faster through its hydrogen-like states.", "direct_multiphonon_cross_section_at_300_K_cm²": {"HSE06": "under 1e-24", "DD-r²SCAN": "under 1e-24", "HISS": "under 1e-24", "r²SCAN": "under 1e-24"}, "in_HSE06": {"coupling_eV_per_u½Å": 0.29, "coupling_taken_at": "v_N(+2)", "Sommerfeld_factor_at_300_K": 43.0}}, "hole_capture": {"reaction": "v_N(+2) + h⁺ → v_N(+3)", "centre": "repulsive", "energy_released_eV": {"HSE06": 0.49, "DD-r²SCAN": 0.88, "HISS": 1.02, "r²SCAN": -0.16}, "barrier_on_the_curves_eV": {"HSE06": 0.05, "DD-r²SCAN": 0.0, "HISS": 0.0}, "Marcus's_barrier_eV": {"HSE06": 0.05, "DD-r²SCAN": 0.0, "HISS": 0.0, "r²SCAN": 0.3}, "absorbed_light_that_frees_the_carrier_eV": {"HSE06": 1.39, "DD-r²SCAN": 1.82, "HISS": 1.98, "r²SCAN": 0.71}, "doubts_on_the_cross_section": "The coupling along the line is very weak, as it is where symmetry forbids it, so other vibrations, or a band just past the edge, may carry the capture. A point charge overstates the repulsion of so heavy or weakly screened a carrier.", "direct_multiphonon_cross_section_at_300_K_cm²": {"HSE06": "under 1e-24", "DD-r²SCAN": "under 1e-24", "HISS": "under 1e-24", "r²SCAN": "under 1e-24"}, "in_HSE06": {"coupling_eV_per_u½Å": 0.0004, "coupling_taken_at": "v_N(+3)", "Sommerfeld_factor_at_300_K": 2.9e-06}}, "agreement_between_methods": {"the_level_lies": {"in the gap's lower half": "HSE06, DD-r²SCAN and HISS", "outside the gap": "r²SCAN"}, "the_lower_barrier_on_the_curves_is": {"the hole's": "HSE06, DD-r²SCAN, HISS and r²SCAN"}, "the_electron's_capture_is": {"inverted": "HSE06, DD-r²SCAN, HISS and r²SCAN"}, "the_hole's_capture_is": {"not inverted": "HSE06, DD-r²SCAN and r²SCAN", "inverted": "HISS"}, "range_of_λ_among_the_hybrids_as_percent_of_its_mean": 7}, "atoms_in_HSE06": {"orbital_that_takes_the_carrier": "By Löwdin's projections at x = 0.5 and one k-point, which can make like atoms differ, it has 17% on B4 (mostly p), 17% on B3 (mostly p), 17% on B2 (mostly p) and 16% on B1 (mostly p), and 3% on the half of the atoms that is furthest from the defect.", "bonds_and_near_distances_that_change_most_Å_from_+3_to_+2": ["B3–B4 3.156 → 2.951", "B2–B4 3.156 → 2.951", "B2–B3 3.156 → 2.951", "B7–N3 1.637 → 1.611", "N6–B6 1.637 → 1.611", "B5–N5 1.637 → 1.611", "N4–B9 1.638 → 1.612", "N2–B8 1.638 → 1.612", "N1–B10 1.637 → 1.612"], "shortest_distances_between_a_vacancy's_neighbours_Å": ["B–B 3.16 → 2.95 (2.55 in the perfect crystal)", "B–B 3.16 → 2.95 (2.55 in the perfect crystal)", "B–B 3.16 → 2.95 (2.55 in the perfect crystal)", "B–B 3.16 → 2.95 (2.55 in the perfect crystal)", "B–B 3.16 → 2.95 (2.55 in the perfect crystal)", "B–B 3.16 → 2.95 (2.55 in the perfect crystal)"], "columns": "atom | place at x = 0, in Å from the defect's middle | move to x = 1, in Å | moments at x = 0 and 1, in μB", "nearest_atoms": ["B1 | 1.12 1.12 -1.12 | -0.07 -0.07 0.07 | 0.00 0.13", "B2 | -1.12 1.12 1.12 | 0.07 -0.07 -0.07 | 0.00 0.13", "B3 | 1.12 -1.12 1.12 | -0.07 0.07 -0.07 | 0.00 0.13", "B4 | -1.12 -1.12 -1.12 | 0.07 0.07 0.07 | 0.00 0.13", "N1 | 1.79 1.79 -0.01 | 0.00 0.00 0.00 | 0.00 0.02", "N2 | 0.01 1.79 -1.79 | 0.00 0.00 0.00 | 0.00 0.02", "N3 | 0.01 -1.79 1.79 | 0.00 0.00 0.00 | 0.00 0.02", "N4 | 1.79 0.01 -1.79 | 0.00 0.00 0.00 | 0.00 0.02", "N5 | -1.79 0.01 1.79 | 0.00 0.00 0.00 | 0.00 0.02", "N6 | -1.79 -1.79 -0.01 | 0.00 0.00 0.00 | 0.00 0.02", "B5 | -2.75 0.93 2.75 | 0.01 -0.01 -0.01 | 0.00 0.01", "B6 | -2.75 -2.75 -0.93 | 0.01 0.01 0.01 | 0.00 0.01", "B7 | 0.93 -2.75 2.75 | -0.01 0.01 -0.01 | 0.00 0.01", "B8 | 0.93 2.75 -2.75 | -0.01 -0.01 0.01 | 0.00 0.01", "B9 | 2.75 0.93 -2.75 | -0.01 -0.01 0.01 | 0.00 0.01", "B10 | 2.75 2.75 -0.93 | -0.01 -0.01 0.01 | 0.00 0.01"]}, "curves_in_HSE06": {"columns": "x | Q in u½Å | the cell's energy in eV above its own minimum, of v_N(+3) | of v_N(+2). Brackets mark a point that the curve leaves out, as one charge's electrons are changing their state there or before it, and a dash one that wasn't obtained.", "points": ["-1.83 | -1.62 | 2.594 | 5.120", "-1.33 | -1.18 | 1.395 | 3.650", "-0.87 | -0.77 | 0.597 | 2.440", "-0.42 | -0.37 | 0.139 | 1.456", "0.00 | 0.00 | 0.000 | 0.747", "0.25 | 0.22 | 0.049 | 0.426", "0.50 | 0.44 | 0.197 | 0.192", "0.75 | 0.67 | 0.443 | 0.049", "1.00 | 0.89 | 0.783 | 0.000", "1.42 | 1.26 | 1.552 | 0.143", "1.87 | 1.66 | (2.529) | 0.599", "2.33 | 2.07 | (3.313) | 1.375", "2.88 | 2.55 | – | (1.985)"]}, "host_crystal": {"primitive_cell_Å": ["1.8049 -1.8049 0.0000", "-1.8049 0.0000 -1.8049", "1.8049 1.8049 0.0000"], "supercell_matrix": [[-3, 0, 3], [-3, 0, -3], [-3, -6, -3]], "nearest_image_Å": 10.8, "means_over_directions_in_r²SCAN": {"optical_permittivity": 4.46, "static_permittivity": 6.93, "mean_longitudinal_optical_phonon_meV": 161}, "masses_of_one_band_and_valley_in_HSE06": {"electron": {"density_of_states": 0.41, "harmonic_mean": 0.37}, "hole": {"density_of_states": 1.0, "harmonic_mean": 0.49}}}, "notes_on_the_results": {"notes_with_values_in_HSE06_unless_they_name_another_method": ["In r²SCAN the level lies outside the gap, so one of the two charges would give up its carrier to a band."]}, "run_times": ["HSE06 relaxation and search for lower electronic states in our DFT code, 3 runs (215 atoms): 14 to 16 s each on one H100.", "HSE06 in our DFT code: both charges' relaxations, the points of both curves, and the searches for lower electronic states (215 atoms): 100 s on one H100.", "HSE06 relaxation of the perfect supercell, and band edges in the primitive cell, in our DFT code (216 atoms): 10 s on one H100.", "HSE06 electron–phonon couplings with the band edges in our DFT code (215 atoms): 84 s on one H100.", "DD-r²SCAN in our DFT code: both charges' relaxations, the points of both curves, and the searches for lower electronic states (215 atoms): 138 s on one H100.", "DD-r²SCAN relaxation of the perfect supercell, and band edges in the primitive cell, in our DFT code (216 atoms): 12 s on one H100.", "HISS in our DFT code: both charges' relaxations, the points of both curves, and the searches for lower electronic states (215 atoms): 135 s on one H100.", "HISS relaxation of the perfect supercell, and band edges in the primitive cell, in our DFT code (216 atoms): 22 s on one H100.", "r²SCAN in our DFT code: both charges' relaxations, the points of both curves, and the searches for lower electronic states (215 atoms): 248 s on 32 vCPUs (AMD EPYC).", "r²SCAN relaxation of the perfect supercell, and band edges in the primitive cell, in our DFT code (216 atoms): 12 s on 32 vCPUs (AMD EPYC 9755)."]}